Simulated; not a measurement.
{"material": "amorphous Ti₀.₉Nb₀.₁O₂.₀₅ on GaN", "family": "amorphous insulators on GaN and silicon carbide", "design": {"channel": "GaN", "host": "Ti", "guest": "Nb", "share": 0.1, "nitrogen": 0}, "what": "one cell of amorphous Ti₀.₉Nb₀.₁O₂.₀₅", "formula": "Nb4Ti31O72", "method": "Quenched from the melt with the learned potential PET-MAD, which also gave the vibrations, and relaxed with its cell in r²SCAN (our DFT code). The gap with vibrations is from one snapshot, so its difference from the gap at rest is noisy. A gap is at Γ. It passes over one filled level for every 20 anions, and up to as many empty ones that are spread over fewer than ten atoms. The number of empty levels that are passed over is 0 in r²SCAN, 0 in HSE06, and in dielectric-dependent PBE0 0 at rest and 2 in the snapshot. So those four gaps may not all end on the same level. With no empty level passed over in each, and the same filled ones, the gaps would be 3.35, 4.50, 4.99 and 4.82 eV. Our DFT code is version 0.2.0, and VASP is version 6.6.1, in our patched build r10. PET-MAD gives forces in two ways, as the gradient of its energy and by a quicker direct prediction, which needn't agree with it. This cell was quenched with the gradient, and the glasses in the method's own check against measurements with the direct forces. The optical permittivity is from r²SCAN in VASP.", "check_against_measurements": {"summary": "Barriers for holes were compared with 18 photoemission values from three groups, mostly of simple oxides on GaN. A change of insulator within one group's values was 0.63 eV off, against 1.03 eV for predicting no change, but among the metal oxides alone it was hardly better than predicting no change. Barriers for electrons failed the same check (1.6 eV off, no better than no change), and oxynitrides, the interface's own dipole and the other properties are unchecked.", "properties": {"barrier for holes": {"bar": "missed, with an error in a change of 0.63 eV, where 0.5 was allowed and predicting no change gives 1.03", "least_change_taken_as_resolved": "0.65 eV"}}, "failed": {"barrier for electrons": "an error in a change of 1.63 eV, against a bar of 0.50 and 1.60 for predicting no change"}}, "known_limit": "Against 12 measured cases on GaN and SiC, ten of this method's conduction edges were within about 0.8 eV, as often high as low. MgO's was about 3 eV too low, and that of an oxide of Al and Ti 1.5 eV too high. So a change in the barrier for electrons between insulators was no better than predicting none.", "caveats": ["By our own rule, a cell is partly crystallised if its cations' strongest Bragg peak is over half a perfect crystal's. Glassy ones have 0.15 to 0.4 of it, and some lie between.", "The hybrid's gaps of these glasses can miss those of real films by about 2 eV either way. Silica's is 9.9 eV against a measured 8.9 (Afanas'ev and Stesmans, 2000), and MgO's barriers on GaN are 2.3 eV for holes and 0.1 for electrons, against a measured 1.2 and 2.8 (Supardan and colleagues, 2019)."], "quench_ps": 14.1, "partly_crystallised": false, "density_g_cm3": 3.388, "optical_permittivity_zz": 4.524, "gap_ev": {"r2scan": 3.347, "hse06": 4.501, "dielectric_dependent_pbe0": 4.991, "dielectric_dependent_pbe0_with_vibrations": 5.072}, "cations": {"Nb": {"anions_around": 6.5, "median_bond_angstrom": 2.05}, "Ti": {"anions_around": 5.032, "median_bond_angstrom": 1.887}}, "largest_force_left_ev_angstrom": 0.515, "structure_from_learned_potential": {"lattice_angstrom": [[11.557, 0.0, 0.0], [0.0, 11.557, 0.0], [0.0, 0.0, 11.557]], "sites_fractional": [["Ti", 0.7628, 0.6568, 0.816], ["Nb", 0.4241, 0.8029, 0.795], ["Ti", 0.4328, 0.0247, 0.596], ["O", 0.3607, 0.2668, 0.6986], ["Ti", 0.0922, 0.9229, 0.0354], ["O", 0.6918, 0.9534, 0.5477], ["Ti", 0.2238, 0.3026, 0.7614], ["O", 0.831, 0.3103, 0.183], ["O", 0.2133, 0.1357, 0.2116], ["O", 0.2783, 0.0318, 0.614], ["O", 0.0525, 0.9421, 0.189], ["Ti", 0.6987, 0.2211, 0.9055], ["O", 0.6559, 0.1558, 0.4721], ["O", 0.6441, 0.6889, 0.2412], ["O", 0.09, 0.4038, 0.8537], ["O", 0.2773, 0.8707, 0.8017], ["O", 0.7123, 0.9566, 0.764], ["O", 0.2985, 0.3369, 0.9322], ["Nb", 0.9569, 0.2309, 0.6255], ["Ti", 0.0482, 0.0943, 0.8455], ["Nb", 0.4347, 0.3, 0.0244], ["Ti", 0.6418, 0.903, 0.914], ["O", 0.1289, 0.2748, 0.6386], ["O", 0.1099, 0.8388, 0.6327], ["Ti", 0.7181, 0.6794, 0.0932], ["O", 0.2984, 0.9379, 0.272], ["O", 0.625, 0.8867, 0.3391], ["Ti", 0.6236, 0.3076, 0.4397], ["Ti", 0.9175, 0.4032, 0.8287], ["O", 0.4329, 0.1379, 0.0584], ["O", 0.4545, 0.0072, 0.4457], ["O", 0.4677, 0.2909, 0.3882], ["O", 0.7944, 0.1438, 0.0276], ["O", 0.8345, 0.7623, 0.1679], ["O", 0.4402, 0.474, 0.7785], ["O", 0.4898, 0.8869, 0.6563], ["Ti", 0.1368, 0.8034, 0.7821], ["O", 0.9709, 0.1662, 0.2582], ["Ti", 0.4747, 0.6548, 0.2172], ["Ti", 0.3067, 0.5802, 0.7411], ["O", 0.0534, 0.9192, 0.8656], ["O", 0.0161, 0.0801, 0.007], ["O", 0.4833, 0.9857, 0.1847], ["O", 0.6516, 0.5488, 0.8498], ["Ti", 0.1446, 0.4099, 0.5263], ["Ti", 0.4486, 0.907, 0.3236], ["O", 0.4398, 0.7529, 0.3331], ["O", 0.1706, 0.6522, 0.7949], ["O", 0.1003, 0.0222, 0.4332], ["O", 0.3342, 0.6818, 0.1411], ["Ti", 0.6937, 0.0988, 0.6336], ["O", 0.0669, 0.5416, 0.4988], ["O", 0.9586, 0.4647, 0.3027], ["O", 0.8936, 0.3747, 0.6742], ["O", 0.2344, 0.458, 0.6594], ["O", 0.5991, 0.7638, 0.7957], ["O", 0.8657, 0.6882, 0.3914], ["O", 0.8864, 0.5579, 0.8307], ["O", 0.4823, 0.8954, 0.9174], ["O", 0.6819, 0.1001, 0.2441], ["Ti", 0.4991, 0.3367, 0.7197], ["O", 0.24, 0.9694, 0.0333], ["O", 0.437, 0.5222, 0.2894], ["Ti", 0.9963, 0.6013, 0.3678], ["Ti", 0.7071, 0.0111, 0.3829], ["Ti", 0.1489, 0.3845, 0.9984], ["O", 0.8345, 0.9338, 0.3517], ["O", 0.5145, 0.447, 0.0351], ["O", 0.3911, 0.6594, 0.8781], ["O", 0.7872, 0.3348, 0.4233], ["O", 0.553, 0.6677, 0.0471], ["O", 0.1608, 0.5183, 0.0709], ["Ti", 0.9091, 0.3212, 0.3372], ["Ti", 0.1806, 0.6634, 0.1323], ["Ti", 0.9236, 0.1936, 0.0995], ["O", 0.5363, 0.1257, 0.6603], ["O", 0.031, 0.3046, 0.0568], ["O", 0.621, 0.0694, 0.9294], ["O", 0.6111, 0.2549, 0.0719], ["O", 0.7992, 0.3489, 0.9192], ["O", 0.1834, 0.1663, 0.8392], ["O", 0.1035, 0.6637, 0.2705], ["O", 0.7763, 0.7305, 0.6727], ["O", 0.7581, 0.7561, 0.9412], ["O", 0.7327, 0.1901, 0.758], ["Ti", 0.3717, 0.3829, 0.3147], ["Ti", 0.3201, 0.0359, 0.1491], ["Nb", 0.6071, 0.0714, 0.1046], ["Ti", 0.1329, 0.9863, 0.5804], ["O", 0.5438, 0.2851, 0.8652], ["O", 0.586, 0.36, 0.5856], ["O", 0.9585, 0.2184, 0.8047], ["O", 0.8466, 0.134, 0.5682], ["O", 0.1145, 0.7656, 0.0314], ["O", 0.3532, 0.3331, 0.1608], ["Ti", 0.6691, 0.8442, 0.6651], ["Ti", 0.6942, 0.3854, 0.145], ["O", 0.6343, 0.3901, 0.2804], ["O", 0.2416, 0.3929, 0.4074], ["Ti", 0.7737, 0.7852, 0.3061], ["O", 0.6691, 0.9211, 0.0711], ["Ti", 0.0923, 0.0591, 0.2811], ["Ti", 0.5197, 0.5647, 0.9276], ["O", 0.0116, 0.3, 0.4733], ["O", 0.0367, 0.0689, 0.6738], ["O", 0.3687, 0.6909, 0.6619], ["O", 0.7494, 0.5295, 0.0949]]}, "structure_after_r2scan": {"lattice_angstrom": [[11.414, 0.223, 0.673], [0.223, 11.377, 0.203], [0.673, 0.203, 11.398]], "sites_fractional": [["Ti", 0.8097, 0.6408, 0.8282], ["Nb", 0.4599, 0.7761, 0.7158], ["Ti", 0.418, 0.0703, 0.5924], ["O", 0.3639, 0.2209, 0.659], ["Ti", 0.1082, 0.925, 0.0485], ["O", 0.7265, 0.9544, 0.5301], ["Ti", 0.2324, 0.308, 0.7295], ["O", 0.8223, 0.3111, 0.1997], ["O", 0.1974, 0.152, 0.1865], ["O", 0.2654, 0.0284, 0.5862], ["O", 0.058, 0.9368, 0.2075], ["Ti", 0.7108, 0.2228, 0.9041], ["O", 0.6638, 0.166, 0.47], ["O", 0.6183, 0.7063, 0.2518], ["O", 0.1205, 0.3963, 0.8505], ["O", 0.31, 0.8378, 0.8021], ["O", 0.7412, 0.9379, 0.739], ["O", 0.2949, 0.2992, 0.9822], ["Nb", 0.9428, 0.2305, 0.6502], ["Ti", 0.0663, 0.0958, 0.8539], ["Nb", 0.446, 0.3078, 0.0311], ["Ti", 0.6713, 0.8977, 0.8909], ["O", 0.1195, 0.278, 0.6299], ["O", 0.1194, 0.8311, 0.6639], ["Ti", 0.708, 0.6916, 0.1038], ["O", 0.2718, 0.99, 0.3052], ["O", 0.5926, 0.8838, 0.3718], ["Ti", 0.6156, 0.3171, 0.445], ["Ti", 0.9378, 0.39, 0.8638], ["O", 0.4476, 0.1273, 0.0532], ["O", 0.4664, 0.0563, 0.4385], ["O", 0.4496, 0.3155, 0.4427], ["O", 0.7913, 0.1335, 0.0452], ["O", 0.8285, 0.7386, 0.184], ["O", 0.368, 0.4039, 0.7652], ["O", 0.4667, 0.9222, 0.6393], ["Ti", 0.1647, 0.7928, 0.8105], ["O", 0.9688, 0.1697, 0.2681], ["Ti", 0.4493, 0.6804, 0.2291], ["Ti", 0.3091, 0.5593, 0.7198], ["O", 0.0805, 0.9289, 0.8796], ["O", 0.0303, 0.0822, 0.0241], ["O", 0.4692, 0.9664, 0.1896], ["O", 0.6679, 0.5713, 0.8425], ["Ti", 0.1202, 0.4182, 0.5168], ["Ti", 0.42, 0.9314, 0.3433], ["O", 0.3921, 0.778, 0.3467], ["O", 0.1875, 0.6304, 0.8038], ["O", 0.0676, 0.0049, 0.4484], ["O", 0.314, 0.685, 0.1474], ["Ti", 0.7178, 0.0807, 0.6359], ["O", 0.0342, 0.5583, 0.4961], ["O", 0.9448, 0.4808, 0.3037], ["O", 0.9082, 0.389, 0.7093], ["O", 0.2228, 0.4637, 0.6258], ["O", 0.6213, 0.7375, 0.6322], ["O", 0.8223, 0.7266, 0.4385], ["O", 0.9234, 0.5494, 0.8836], ["O", 0.5507, 0.8151, 0.8537], ["O", 0.6355, 0.111, 0.2456], ["Ti", 0.4988, 0.2908, 0.7156], ["O", 0.2602, 0.9578, 0.0433], ["O", 0.4269, 0.5429, 0.3036], ["Ti", 0.9624, 0.617, 0.376], ["Ti", 0.6664, 0.0239, 0.381], ["Ti", 0.1491, 0.3727, 0.003], ["O", 0.7941, 0.9474, 0.303], ["O", 0.4866, 0.4662, 0.0109], ["O", 0.4231, 0.6257, 0.8278], ["O", 0.7693, 0.3728, 0.43], ["O", 0.5409, 0.6899, 0.0638], ["O", 0.1595, 0.5067, 0.0765], ["Ti", 0.9018, 0.3325, 0.3498], ["Ti", 0.1671, 0.6555, 0.1306], ["Ti", 0.9181, 0.1876, 0.1122], ["O", 0.5576, 0.1287, 0.6759], ["O", 0.0004, 0.3153, 0.0379], ["O", 0.6415, 0.0648, 0.9193], ["O", 0.6107, 0.261, 0.0685], ["O", 0.7882, 0.3524, 0.9419], ["O", 0.1981, 0.1698, 0.8265], ["O", 0.0751, 0.6779, 0.2721], ["O", 0.8527, 0.7191, 0.6895], ["O", 0.7686, 0.7581, 0.9342], ["O", 0.7702, 0.192, 0.7495], ["Ti", 0.381, 0.3929, 0.3317], ["Ti", 0.3192, 0.0514, 0.1451], ["Nb", 0.6059, 0.0605, 0.0992], ["Ti", 0.1208, 0.9747, 0.5893], ["O", 0.5557, 0.2845, 0.8642], ["O", 0.5873, 0.3651, 0.6032], ["O", 0.961, 0.2187, 0.8334], ["O", 0.8583, 0.1419, 0.5565], ["O", 0.1221, 0.7628, 0.0171], ["O", 0.3919, 0.3172, 0.1914], ["Ti", 0.7574, 0.8007, 0.5958], ["Ti", 0.6942, 0.3801, 0.1431], ["O", 0.6083, 0.3828, 0.281], ["O", 0.2217, 0.3999, 0.3877], ["Ti", 0.7412, 0.7976, 0.3142], ["O", 0.6643, 0.9064, 0.0686], ["Ti", 0.0963, 0.0543, 0.2934], ["Ti", 0.5302, 0.6038, 0.9323], ["O", 0.9897, 0.3154, 0.4845], ["O", 0.0253, 0.071, 0.6908], ["O", 0.384, 0.6726, 0.6219], ["O", 0.7259, 0.5355, 0.0965]]}, "run_times": ["r²SCAN and HSE06 on the channel's crystal in our DFT code (4 atoms): 11 s on 16 vCPUs (Intel Xeon).", "melt and quench of the insulator on the channel with PET-MAD, 10 runs (287 atoms): 1,084 to 1,875 s each on 16 vCPUs (AMD EPYC).", "r²SCAN relaxation of the stack in our DFT code, 10 runs (377 atoms): 315 to 702 s each on 16 vCPUs (AMD EPYC, Intel Xeon).", "melt, quench and vibrations of the glass with PET-MAD, on its energy's gradient, 6 runs (107 atoms): 1,930 to 2,002 s each on 4 vCPUs (Intel Xeon).", "r²SCAN relaxation of the glass in our DFT code, 6 runs (107 atoms): 253 to 1,391 s each on 16 vCPUs (AMD EPYC, Intel Xeon).", "levels of the glass in our DFT code, once with HSE06 and twice with dielectric-dependent PBE0, 6 runs (107 atoms): 326 to 643 s each on 16 vCPUs (AMD EPYC, Intel Xeon)."]}